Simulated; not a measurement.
{"formula": "LaRh3SiB", "space_group": "Cmcm", "property": "Bader charges", "method": {"name": "r²SCAN, with Bader's analysis of the density", "program": "our DFT code", "known_error": "In our tests on over 100 crystals, our DFT code's and VASP's mean charges of an element differed by 0.01 e in the median, and by about 0.3 e at most, in perchlorates, where our DFT code's match a calculation with all the electrons."}, "notes": ["Sites are numbered by element in the order of the structure's list, and are given only where an element's atoms differ by 0.05 e or more.", "A Bader charge is not an oxidation state: in a salt it's usually smaller, and in an alloy it also counts how the atoms share the space.", "Our own script averages the atoms' charges, and gives any maximum of the density on a bond between two like atoms of a non-metal or metalloid to those atoms.", "Electrons between the atoms, as in an electride, count as an atom's unless the density has a maximum there."], "values": {"mean_charges_e": {"La": 1.6, "Rh": -0.77, "Si": 0.63, "B": 0.1}, "charges_of_unlike_sites_e": {"Rh1": -1.04, "Rh2": -0.64}, "mean_basin_volumes_Å3": {"La": 20.8, "Rh": 19.6, "Si": 13.0, "B": 7.4}}, "structure": {"cell": {"a": 5.722, "b": 12.18, "c": 5.735}, "sites": [["La", "4c", 0, 0.2455, 0.25], ["Rh", "4c", 0, 0.7036, 0.25], ["Rh", "8e", 0.2523, 0, 0], ["Si", "4c", 0, 0.895, 0.25], ["B", "4c", 0, 0.5331, 0.25]], "relaxed_in": "r²SCAN", "starting_structure": "a calculated one from the Alexandria database"}, "ground_state": {"method": "r²SCAN", "program": "our DFT code", "energy_above_hull_meV_per_atom": 68, "magnetic_order": "none"}, "run_times": {"this_property": ["Our DFT code, r²SCAN single point with Bader charges (12 atoms, 480 k-points): 18 s on 16 vCPUs (Intel Xeon)."]}}